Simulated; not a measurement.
{"formula": "Gd4Si3S12", "space_group": "P2_1/c", "property": "orbital make-up of the electronic states", "method": {"name": "r²SCAN, with Löwdin's projections of the states", "program": "our DFT code", "known_error": "In our tests on 61 crystals, our DFT code and VASP agreed within 0.05 eV on a centre and 1 point on a share nine times in ten, but another choice of orbitals often changes a share by 10 to 60% of itself, and typically moves a centre by 0.1 eV, or by 0.3 for an early metal's d and 0.7 for a metal's p."}, "notes": ["Our DFT code projects the states on free atoms' orbitals, made orthogonal by Löwdin's method, and our own script averages over energy, so counts and shares are approximate.", "A shell's centre is the mean energy of the middle 80% of its filled states, over all its element's atoms, and its marks are the means around their 10% and 90% points. Its count includes its share of the bonds, so a formally empty shell has one too.", "r²SCAN puts Gd's filled 4f states about 3 eV too high, and its empty ones too low.", "Energies are from the valence-band top, and states are counted down to −12 eV, or −17 for Gd 5d, Si 3p and S 3p. A shell may have gaps between its marks, so its centre is a mean and needn't be a level. Weight in a distant band can pull a mark far out, and the centre too.", "The shares of the highest filled and the lowest empty state are means over any states that are degenerate with them. Those within 0.3 eV can differ, since a flatter band nearby can outweigh that state.", "The rest of the states lies in shells that aren't named, such as most elements' outer s, or in no orbital, as between the atoms. Most metals' empty p shells aren't projected on, so their neighbours' counts and shares take in part of that weight.", "The d shell of Gd is wide enough to take in part of the neighbours' states, so its weight in the filled states can be too high.", "These states are calculated without spin–orbit coupling, which would split Gd 4f.", "The remaining notes are on the crystal's structure and ground state.", "The gap in r²SCAN is typically 20 to 30% too narrow, by our tests.", "r²SCAN can choose the wrong magnetic order, or give one to a crystal that really has none."], "caution": "The crystal's structure or ground state is in some doubt; see the notes after the results.", "values": {"filled_shells": {"Gd 5d": {"electrons_per_atom": 1.7, "centre_eV": null, "lower_mark_eV": null, "upper_mark_eV": -0.8}, "Gd 4f": {"electrons_per_atom": 7.1, "centre_eV": -4.58, "lower_mark_eV": -4.7, "upper_mark_eV": -4.4}, "Si 3p": {"electrons_per_atom": 2.2, "centre_eV": null, "lower_mark_eV": null, "upper_mark_eV": -2.8}, "S 3p": {"electrons_per_atom": 4.6, "centre_eV": -2.2, "lower_mark_eV": -4.7, "upper_mark_eV": -0.6}}, "shares_within_0.3_eV_of_the_valence_band_top_percent": {"S 3p": 90, "Gd 5d": 6, "Gd 4f": 1, "the rest": 3}, "shares_within_0.3_eV_of_the_conduction_band_bottom_percent": {"Gd 4f": 95, "Gd 5d": 2, "S 3p": 1, "the rest": 1}, "shares_of_the_highest_filled_state_percent": {"S 3p": 90, "Gd 5d": 6, "Gd 4f": 1, "the rest": 3}, "shares_of_the_lowest_empty_state_percent": {"Gd 4f": 82, "Gd 5d": 11, "S 3p": 2, "the rest": 4}, "other_spins_edge_below_the_valence_band_top_eV": 0.06, "other_spins_edge_above_the_conduction_band_bottom_eV": 0.05, "top_and_bottom_have_opposite_spins": false}, "structure": {"cell": {"a": 9.966, "b": 11.102, "c": 17.31, "beta": 111.05}, "sites": [["Gd", "4e", 0.0151, 0.0181, 0.1254], ["Gd", "4e", 0.1019, 0.6246, 0.132], ["Gd", "4e", 0.3162, 0.6509, 0.9405], ["Gd", "4e", 0.4675, 0.24, 0.2894], ["Si", "4e", 0.024, 0.2149, 0.7337], ["Si", "4e", 0.2578, 0.6184, 0.5601], ["Si", "4e", 0.3976, 0.0507, 0.618], ["S", "4e", 0.0666, 0.5436, 0.8125], ["S", "4e", 0.0983, 0.7398, 0.4865], ["S", "4e", 0.1079, 0.2117, 0.8637], ["S", "4e", 0.1573, 0.6658, 0.3117], ["S", "4e", 0.1846, 0.2229, 0.191], ["S", "4e", 0.1843, 0.0558, 0.0275], ["S", "4e", 0.1927, 0.0243, 0.5247], ["S", "4e", 0.2642, 0.653, 0.6828], ["S", "4e", 0.381, 0.523, 0.2283], ["S", "4e", 0.4486, 0.064, 0.4061], ["S", "4e", 0.4577, 0.6551, 0.5526], ["S", "4e", 0.476, 0.2268, 0.6276]], "relaxed_in": "r²SCAN", "starting_structure": "a measured one from the Crystallography Open Database"}, "ground_state": {"method": "r²SCAN", "program": "our DFT code", "energy_above_hull_meV_per_atom": 0, "magnetic_order": "ferrimagnetic", "kind_of_order_is_decided_in_this_method": false}, "notes_on_the_results": {"notes": ["Part of Gd 5d lies far down, among the s bands, which pull its lower mark down to −12.0 eV, and can pull its centre too, which comes out at −3.42 eV, so neither is given as a value.", "Part of Si 3p lies far down, among the s bands, which pull its lower mark down to −12.3 eV, and can pull its centre too, which comes out at −6.78 eV, so neither is given as a value.", "The remaining notes are on the crystal's structure and ground state.", "The magnetic order is undecided, since the lowest states are too close to rank with confidence."]}, "run_times": {"this_property": ["Our DFT code, r²SCAN single point with density of states (76 atoms, 3×3×3 k-mesh, 120-point k-mesh for the density of states, spin-polarised): 41 min on 16 vCPUs (Intel Xeon)."]}}